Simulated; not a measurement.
{"formula": "RuZn3", "space_group": "Pm-3m", "property": "electric field gradients and quadrupole couplings", "method": {"name": "r²SCAN", "program": "dft", "known_error": "In our tests on 74 crystals, 83 quadrupole couplings of various elements lay typically 10% from the measured ones, and within 25% four times in five, though small ones can be far off."}, "notes": ["The gradients are for atoms at rest. Vzz is the tensor's principal value of largest size. A coupling is the size of eQVzz/h, for the isotope's tabulated quadrupole moment Q (Stone, IAEA, INDC(NDS)-0833, 2021)."], "structure": {"cell": {"a": 3.766}, "sites": [["Ru", "1a", 0, 0, 0], ["Zn", "3c", 0, 0.5, 0.5]], "relaxed_in": "r²SCAN", "starting_structure": "a calculated one from the Open Quantum Materials Database"}, "values": {"sites": {"Ru": {"Vzz_1e21_V_per_m2": 0.0}, "Zn": {"Vzz_1e21_V_per_m2": 6.36, "asymmetry": 0.0, "Vzz_axis": "along ⟨100⟩", "isotope": "67Zn", "quadrupole_coupling_size_MHz": 18.8, "highest_NQR_line_MHz": 5.63}}}, "ground_state": {"method": "r²SCAN", "program": "dft", "energy_above_hull_meV_per_atom": 0, "magnetic_order": "none"}, "notes_on_the_results": {"notes": ["Among the atoms of Zn, Vzz lies along 3 different directions."]}, "run_times": {"this_property": ["r²SCAN single point with electric field gradients, 2 runs (4 atoms): 8 s (8,788 k-points) and 14 s (19,652 k-points) on 4 vCPUs (AMD EPYC)."]}}